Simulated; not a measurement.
{"material": "amorphous LaYO₃ on InGaAs₂", "family": "amorphous insulators on silicon, germanium and other cubic channels", "design": {"channel": "InGaAs2", "host": "La", "guest": "Y", "share": 0.5, "nitrogen": 0}, "what": "one periodic stack of amorphous LaYO₃ and InGaAs₂(001), with two interfaces", "formula": "Ga24In24La26Y26As40O90", "method": "A stack is periodic, with two abrupt interfaces on InGaAs₂(001), and has no native oxide, interlayer, hydrogen or fixed charge. Both of the channel's faces end in Ga and In. The insulator has just enough extra anions to take the electrons of the faces' cut bonds. The channel is an unstrained, ordered cell of eight atoms, and not a random alloy. The insulator was melted and quenched between the faces by the learned potential PET-MAD, with every mass set to 25 u, under restraints that keep the channel whole, its back bonds free of anions, the anions apart and the film unpolarised. Then r²SCAN relaxed it for up to about eight steps at one k-point, with the channel's inner planes held, and lined up the two sides by the potentials at their atoms. The insulator's edges are medians over 6 cells of the glass alone, which PET-MAD quenched and r²SCAN relaxed. They are from PBE0 with 1/ε∞ of exact exchange, in one snapshot of PET-MAD's zero-point and 300 K vibrations. The channel's edges are HSE06's at r²SCAN's lattice, with the valence edge raised as spin–orbit coupling raises r²SCAN's. The code is our DFT code, but for the channel's lattice and spin–orbit shift and the glass's ε∞, which are VASP's.", "check_against_measurements": {"summary": "This method failed its check, against internal photoemission from one group on 12 channels and photoemission from seven groups on silicon. Between channels, a change in the insulator's conduction edge over the channel's valence edge was 0.68 eV off (root mean square), where 0.5 was allowed and predicting no change gives 0.70. A change of insulator was 0.69 eV off for electrons, against 0.64, and 0.87 for holes, against 0.92. Without silica, both were about twice as far off as predicting no change. Against internal photoemission, the conduction edges of insulators other than silica lay 0.5 eV too low on silicon, on average, and 0.5 eV too high on germanium. Barriers for holes were 0.7 eV too high on average, and Al₂O₃'s and HfO₂'s on silicon 0.9 to 2.3 eV too high. Nine of the alloy channels weren't compared, SiGe among them. The channel's gap, which the barrier for electrons subtracts, is unchecked, as are the density, the permittivity and the bonds.", "properties": {}}, "caveats": ["The potential feels no long-range field, and it sets where the ions near the interface end up, and so the interface's dipole. Melting eight pairs again in r²SCAN moved their mean barriers by up to 0.7 eV, and the standard errors leave that out.", "A stack has a gap if r²SCAN gives it over 0.3 eV at its one k-point. The others are averaged in, and the mean is unsound if they are the majority.", "By our own rule, a cell is partly crystallised if its cations' strongest Bragg peak is over half a perfect crystal's. Glassy ones have 0.15 to 0.4 of it, and some lie between.", "The hybrid's gaps of these glasses can miss those of real films by about 2 eV either way. Silica's is 9.9 eV against a measured 8.9 (Afanas'ev and Stesmans, 2000)."], "this_stack": {"electron_barrier_ev": 2.585, "hole_barrier_ev": 2.28, "r2scan_gap_at_one_k_point_ev": 1.515}, "mean_of_all_stacks": {"electron_barrier_ev": 2.634, "hole_barrier_ev": 2.231, "percent_with_a_gap": 100.0}, "partly_crystallised": false, "strongest_bragg_peak_of_the_cations": 0.22, "mean_atom_of_the_channel_faces": {"bonds_to_insulator_anions": 2.188, "bonds_to_insulator_cations": 0.062, "bonds_along_the_face": 0.0, "share_with_under_four_bonds": 0.0}, "largest_force_left_ev_angstrom": 0.196, "quench_ps": 13.8, "structure_from_learned_potential": {"lattice_angstrom": [[11.782, 0.0, 0.0], [0.0, 11.782, 0.0], [0.0, 0.0, 34.036]], "sites_fractional": [["Ga", 0.0037, 0.0118, 0.4305], ["In", 0.2322, 0.2315, 0.4435], ["Ga", 0.0096, 0.4838, 0.4223], ["In", 0.2635, 0.7937, 0.4431], ["Ga", 0.4999, 0.9917, 0.4308], ["In", 0.7758, 0.276, 0.4266], ["Ga", 0.4803, 0.4838, 0.427], ["In", 0.806, 0.7896, 0.4425], ["As", 0.128, 0.3554, 0.3865], ["As", 0.3828, 0.1285, 0.394], ["As", 0.1192, 0.8792, 0.3905], ["As", 0.3756, 0.6387, 0.3952], ["As", 0.6135, 0.3735, 0.3853], ["As", 0.8865, 0.1279, 0.3871], ["As", 0.6289, 0.8643, 0.3952], ["As", 0.8952, 0.6365, 0.391], ["Ga", 0.0022, 0.2506, 0.3436], ["In", 0.2532, 0.0045, 0.347], ["Ga", 0.0061, 0.7537, 0.3454], ["In", 0.253, 0.5036, 0.3476], ["Ga", 0.4974, 0.2472, 0.3454], ["In", 0.7461, 0.9967, 0.3468], ["Ga", 0.5021, 0.7485, 0.3486], ["In", 0.755, 0.5083, 0.3465], ["As", 0.1151, 0.125, 0.3029], ["As", 0.385, 0.375, 0.3029], ["As", 0.1151, 0.625, 0.3029], ["As", 0.385, 0.875, 0.3029], ["As", 0.6151, 0.125, 0.3029], ["As", 0.885, 0.375, 0.3029], ["As", 0.6151, 0.625, 0.3029], ["As", 0.885, 0.875, 0.3029], ["Ga", 0.0, 0.0, 0.2596], ["In", 0.25, 0.25, 0.2596], ["Ga", 0.0, 0.5, 0.2596], ["In", 0.25, 0.75, 0.2596], ["Ga", 0.5, 0.0, 0.2596], ["In", 0.75, 0.25, 0.2596], ["Ga", 0.5, 0.5, 0.2596], ["In", 0.75, 0.75, 0.2596], ["As", 0.1151, 0.375, 0.2163], ["As", 0.385, 0.125, 0.2163], ["As", 0.1151, 0.875, 0.2163], ["As", 0.385, 0.625, 0.2163], ["As", 0.6151, 0.375, 0.2163], ["As", 0.885, 0.125, 0.2163], ["As", 0.6151, 0.875, 0.2163], ["As", 0.885, 0.625, 0.2163], ["Ga", 0.0, 0.25, 0.1731], ["In", 0.25, 0.0, 0.1731], ["Ga", 0.0, 0.75, 0.1731], ["In", 0.25, 0.5, 0.1731], ["Ga", 0.5, 0.25, 0.1731], ["In", 0.75, 0.0, 0.1731], ["Ga", 0.5, 0.75, 0.1731], ["In", 0.75, 0.5, 0.1731], ["As", 0.1151, 0.125, 0.1298], ["As", 0.385, 0.375, 0.1298], ["As", 0.1151, 0.625, 0.1298], ["As", 0.385, 0.875, 0.1298], ["As", 0.6151, 0.125, 0.1298], ["As", 0.885, 0.375, 0.1298], ["As", 0.6151, 0.625, 0.1298], ["As", 0.885, 0.875, 0.1298], ["Ga", 0.9988, 0.0023, 0.0859], ["In", 0.2502, 0.2514, 0.0875], ["Ga", 0.9955, 0.5049, 0.0892], ["In", 0.2501, 0.7507, 0.0862], ["Ga", 0.5111, 0.9931, 0.0882], ["In", 0.7517, 0.2509, 0.0827], ["Ga", 0.5043, 0.4986, 0.0869], ["In", 0.7482, 0.7532, 0.0843], ["As", 0.1106, 0.382, 0.0471], ["As", 0.4028, 0.1328, 0.0479], ["As", 0.1298, 0.8934, 0.0426], ["As", 0.3793, 0.6131, 0.0443], ["As", 0.6361, 0.4052, 0.0395], ["As", 0.8849, 0.1155, 0.0385], ["As", 0.6272, 0.889, 0.0393], ["As", 0.9007, 0.6342, 0.0421], ["Ga", 0.9971, 0.263, 0.004], ["In", 0.3035, 0.9893, 0.0037], ["Ga", 0.0275, 0.757, 0.0008], ["In", 0.2063, 0.5282, 0.0015], ["Ga", 0.5319, 0.25, 0.0091], ["In", 0.7405, 0.0333, 0.9815], ["Ga", 0.4908, 0.7582, 0.0098], ["In", 0.8171, 0.4992, 0.9892], ["O", 0.4604, 0.2945, 0.9623], ["Y", 0.6157, 0.0069, 0.7891], ["Y", 0.0026, 0.3362, 0.5063], ["O", 0.1877, 0.3102, 0.4967], ["O", 0.2852, 0.9928, 0.7068], ["Y", 0.1489, 0.9321, 0.8437], ["La", 0.4641, 0.5073, 0.9486], ["La", 0.275, 0.9924, 0.6175], ["O", 0.395, 0.6079, 0.7439], ["O", 0.14, 0.5521, 0.5431], ["O", 0.1482, 0.552, 0.7639], ["O", 0.7706, 0.8668, 0.7669], ["O", 0.0687, 0.3373, 0.8738], ["Y", 0.7492, 0.4925, 0.4851], ["O", 0.6563, 0.1874, 0.9849], ["Y", 0.7397, 0.0222, 0.8812], ["O", 0.7675, 0.6039, 0.7099], ["La", 0.5878, 0.578, 0.7492], ["Y", 0.5944, 0.8776, 0.603], ["O", 0.8274, 0.4979, 0.6078], ["O", 0.847, 0.6186, 0.8485], ["O", 0.5431, 0.4919, 0.6848], ["La", 0.7619, 0.6568, 0.5706], ["O", 0.6222, 0.0409, 0.6419], ["Y", 0.2732, 0.4901, 0.4976], ["La", 0.9965, 0.1584, 0.5953], ["O", 0.2505, 0.7803, 0.8176], ["O", 0.1756, 0.8558, 0.5816], ["O", 0.2814, 0.2841, 0.7982], ["La", 0.4627, 0.3127, 0.8403], ["O", 0.3643, 0.6194, 0.5336], ["O", 0.8204, 0.6761, 0.4902], ["La", 0.319, 0.79, 0.7498], ["O", 0.7847, 0.0569, 0.8199], ["O", 0.419, 0.2578, 0.7065], ["Y", 0.1651, 0.2035, 0.844], ["O", 0.9054, 0.3534, 0.9722], ["O", 0.556, 0.6799, 0.9685], ["O", 0.095, 0.5232, 0.4658], ["Y", 0.2777, 0.7715, 0.9339], ["O", 0.6328, 0.083, 0.7279], ["La", 0.5184, 0.28, 0.4901], ["Y", 0.7362, 0.5137, 0.884], ["Y", 0.7573, 0.3334, 0.5703], ["O", 0.5627, 0.4204, 0.8984], ["O", 0.345, 0.6137, 0.9109], ["O", 0.0961, 0.6294, 0.8668], ["O", 0.9098, 0.0332, 0.7215], ["O", 0.5795, 0.1613, 0.8802], ["O", 0.8338, 0.2466, 0.625], ["O", 0.1772, 0.0911, 0.5651], ["La", 0.4317, 0.686, 0.8472], ["O", 0.7199, 0.2974, 0.4835], ["O", 0.5731, 0.5008, 0.469], ["O", 0.1072, 0.0567, 0.7922], ["O", 0.1369, 0.6692, 0.9726], ["O", 0.8504, 0.0966, 0.9312], ["O", 0.3927, 0.907, 0.4631], ["O", 0.3636, 0.2191, 0.6132], ["La", 0.4397, 0.0199, 0.8867], ["O", 0.589, 0.3416, 0.6179], ["Y", 0.5382, 0.1598, 0.5998], ["O", 0.43, 0.8287, 0.9005], ["O", 0.4484, 0.9445, 0.764], ["La", 0.9743, 0.8448, 0.611], ["O", 0.9545, 0.8358, 0.9624], ["O", 0.5744, 0.7829, 0.7024], ["O", 0.5942, 0.9285, 0.8497], ["O", 0.432, 0.8618, 0.6401], ["Y", 0.4912, 0.5247, 0.565], ["O", 0.9791, 0.7979, 0.6783], ["O", 0.3878, 0.1509, 0.515], ["O", 0.9872, 0.8429, 0.8254], ["O", 0.449, 0.0013, 0.5796], ["O", 0.2977, 0.0522, 0.8406], ["Y", 0.0885, 0.6866, 0.8049], ["Y", 0.9172, 0.9849, 0.786], ["Y", 0.6382, 0.2651, 0.9255], ["Y", 0.3084, 0.4631, 0.7734], ["O", 0.5686, 0.6991, 0.7993], ["O", 0.5832, 0.0656, 0.471], ["La", 0.0847, 0.956, 0.7062], ["Y", 0.4741, 0.9875, 0.517], ["O", 0.8888, 0.2189, 0.5383], ["Y", 0.0095, 0.4977, 0.5879], ["O", 0.905, 0.4751, 0.5294], ["O", 0.305, 0.2692, 0.8859], ["O", 0.397, 0.3841, 0.5358], ["O", 0.2663, 0.7233, 0.684], ["La", 0.2027, 0.4815, 0.8845], ["O", 0.1038, 0.5946, 0.6302], ["O", 0.6683, 0.4875, 0.5444], ["O", 0.6314, 0.9756, 0.9363], ["O", 0.148, 0.7808, 0.4905], ["O", 0.7246, 0.301, 0.7088], ["O", 0.7732, 0.8112, 0.6222], ["O", 0.139, 0.8612, 0.9051], ["La", 0.9513, 0.7237, 0.901], ["O", 0.9405, 0.9872, 0.5583], ["O", 0.1013, 0.0944, 0.4631], ["O", 0.3685, 0.8343, 0.9865], ["La", 0.7774, 0.1313, 0.6823], ["Y", 0.9451, 0.2622, 0.9131], ["O", 0.518, 0.41, 0.7809], ["La", 0.051, 0.0068, 0.9418], ["O", 0.6459, 0.9257, 0.5422], ["La", 0.7701, 0.0604, 0.5165], ["O", 0.0726, 0.0139, 0.6405], ["O", 0.6414, 0.1911, 0.5493], ["La", 0.2422, 0.6676, 0.5847], ["O", 0.3774, 0.5234, 0.6187], ["La", 0.492, 0.9714, 0.6948], ["La", 0.1048, 0.9609, 0.5209], ["O", 0.5714, 0.6828, 0.5966], ["La", 0.7304, 0.4478, 0.6655], ["O", 0.37, 0.3888, 0.45], ["La", 0.3187, 0.1027, 0.7691], ["O", 0.3432, 0.5028, 0.8343], ["Y", 0.6159, 0.7933, 0.9212], ["O", 0.5077, 0.1653, 0.7944], ["O", 0.087, 0.2093, 0.9623], ["O", 0.0831, 0.3263, 0.5722], ["Y", 0.566, 0.2645, 0.7417], ["O", 0.9003, 0.9336, 0.4644], ["O", 0.0609, 0.0869, 0.8811], ["Y", 0.2779, 0.2438, 0.9471], ["O", 0.813, 0.5834, 0.936], ["Y", 0.2714, 0.2497, 0.5545], ["Y", 0.4304, 0.3657, 0.652], ["La", 0.1004, 0.6425, 0.6966], ["O", 0.1164, 0.7921, 0.7475], ["O", 0.8969, 0.3994, 0.4488], ["La", 0.7375, 0.765, 0.8265], ["O", 0.6107, 0.6576, 0.8785], ["O", 0.7863, 0.3351, 0.896], ["O", 0.2804, 0.0512, 0.9468], ["O", 0.2628, 0.4328, 0.9539], ["Y", 0.015, 0.648, 0.5057], ["La", 0.7769, 0.7911, 0.7002], ["O", 0.9588, 0.6914, 0.5667], ["O", 0.7882, 0.8408, 0.8903], ["La", 0.4498, 0.6714, 0.6619]]}, "structure_after_r2scan": {"lattice_angstrom": [[11.782, 0.0, 0.0], [0.0, 11.782, 0.0], [0.0, 0.0, 34.036]], "sites_fractional": [["Ga", 0.9972, 0.0046, 0.4299], ["In", 0.2395, 0.2019, 0.4531], ["Ga", 0.0073, 0.4773, 0.4212], ["In", 0.2567, 0.7862, 0.4441], ["Ga", 0.4945, 0.9876, 0.4287], ["In", 0.7711, 0.2733, 0.4247], ["Ga", 0.4726, 0.4801, 0.4273], ["In", 0.8008, 0.7823, 0.4414], ["As", 0.1314, 0.3439, 0.3896], ["As", 0.379, 0.1266, 0.393], ["As", 0.1158, 0.8732, 0.3904], ["As", 0.3712, 0.6363, 0.395], ["As", 0.6088, 0.3729, 0.3846], ["As", 0.8857, 0.1261, 0.3863], ["As", 0.6259, 0.8591, 0.3947], ["As", 0.8926, 0.6324, 0.3899], ["Ga", 0.0044, 0.252, 0.3444], ["In", 0.2498, 0.0012, 0.3474], ["Ga", 0.0034, 0.7513, 0.3453], ["In", 0.2468, 0.4966, 0.3492], ["Ga", 0.4943, 0.2441, 0.3453], ["In", 0.7438, 0.994, 0.3474], ["Ga", 0.4989, 0.7458, 0.3486], ["In", 0.7519, 0.5059, 0.3466], ["As", 0.1151, 0.125, 0.3029], ["As", 0.385, 0.375, 0.3029], ["As", 0.1151, 0.625, 0.3029], ["As", 0.385, 0.875, 0.3029], ["As", 0.6151, 0.125, 0.3029], ["As", 0.885, 0.375, 0.3029], ["As", 0.6151, 0.625, 0.3029], ["As", 0.885, 0.875, 0.3029], ["Ga", 0.0, 0.0, 0.2596], ["In", 0.25, 0.25, 0.2596], ["Ga", 0.0, 0.5, 0.2596], ["In", 0.25, 0.75, 0.2596], ["Ga", 0.5, 0.0, 0.2596], ["In", 0.75, 0.25, 0.2596], ["Ga", 0.5, 0.5, 0.2596], ["In", 0.75, 0.75, 0.2596], ["As", 0.1151, 0.375, 0.2163], ["As", 0.385, 0.125, 0.2163], ["As", 0.1151, 0.875, 0.2163], ["As", 0.385, 0.625, 0.2163], ["As", 0.6151, 0.375, 0.2163], ["As", 0.885, 0.125, 0.2163], ["As", 0.6151, 0.875, 0.2163], ["As", 0.885, 0.625, 0.2163], ["Ga", 0.0, 0.25, 0.1731], ["In", 0.25, 0.0, 0.1731], ["Ga", 0.0, 0.75, 0.1731], ["In", 0.25, 0.5, 0.1731], ["Ga", 0.5, 0.25, 0.1731], ["In", 0.75, 0.0, 0.1731], ["Ga", 0.5, 0.75, 0.1731], ["In", 0.75, 0.5, 0.1731], ["As", 0.1151, 0.125, 0.1298], ["As", 0.385, 0.375, 0.1298], ["As", 0.1151, 0.625, 0.1298], ["As", 0.385, 0.875, 0.1298], ["As", 0.6151, 0.125, 0.1298], ["As", 0.885, 0.375, 0.1298], ["As", 0.6151, 0.625, 0.1298], ["As", 0.885, 0.875, 0.1298], ["Ga", 0.9957, 0.0038, 0.0854], ["In", 0.2496, 0.2512, 0.0877], ["Ga", 0.9951, 0.504, 0.0885], ["In", 0.2472, 0.7522, 0.0861], ["Ga", 0.5089, 0.9935, 0.0874], ["In", 0.7507, 0.2503, 0.0831], ["Ga", 0.5022, 0.4993, 0.0865], ["In", 0.7473, 0.7536, 0.0839], ["As", 0.1053, 0.3746, 0.047], ["As", 0.394, 0.1267, 0.0471], ["As", 0.1205, 0.8883, 0.0422], ["As", 0.3698, 0.6081, 0.0445], ["As", 0.6312, 0.4003, 0.0395], ["As", 0.8736, 0.1098, 0.0386], ["As", 0.6195, 0.8831, 0.0381], ["As", 0.8933, 0.6285, 0.0416], ["Ga", 0.9872, 0.2555, 0.0048], ["In", 0.2916, 0.9824, 0.0027], ["Ga", 0.016, 0.7513, 1.0], ["In", 0.1956, 0.5222, 0.0012], ["Ga", 0.5229, 0.2456, 0.0097], ["In", 0.7251, 0.0251, 0.9798], ["Ga", 0.4796, 0.7511, 0.0088], ["In", 0.8028, 0.4938, 0.989], ["O", 0.4455, 0.2889, 0.9637], ["Y", 0.5886, 0.9979, 0.7875], ["Y", 0.9838, 0.3221, 0.5071], ["O", 0.1678, 0.3077, 0.497], ["O", 0.2681, 0.001, 0.7005], ["Y", 0.1273, 0.9146, 0.8398], ["La", 0.4461, 0.5007, 0.9471], ["La", 0.2555, 0.9845, 0.6175], ["O", 0.3765, 0.5873, 0.7381], ["O", 0.1258, 0.5411, 0.5417], ["O", 0.1361, 0.5351, 0.7595], ["O", 0.744, 0.8523, 0.7657], ["O", 0.0513, 0.3224, 0.8771], ["Y", 0.7428, 0.4837, 0.4851], ["O", 0.6433, 0.1802, 0.984], ["Y", 0.7189, 0.0147, 0.879], ["O", 0.751, 0.5949, 0.71], ["La", 0.5698, 0.571, 0.7469], ["Y", 0.5779, 0.8701, 0.5999], ["O", 0.8138, 0.4855, 0.6077], ["O", 0.8182, 0.6063, 0.847], ["O", 0.5337, 0.49, 0.6809], ["La", 0.7485, 0.6443, 0.5709], ["O", 0.6019, 0.0293, 0.6408], ["Y", 0.2565, 0.4809, 0.495], ["La", 0.9783, 0.148, 0.5963], ["O", 0.2299, 0.7594, 0.8163], ["O", 0.1572, 0.8478, 0.581], ["O", 0.2543, 0.2683, 0.7982], ["La", 0.4426, 0.3053, 0.8392], ["O", 0.3491, 0.6111, 0.5295], ["O", 0.8109, 0.6671, 0.4885], ["La", 0.3072, 0.7673, 0.751], ["O", 0.7621, 0.0428, 0.8172], ["O", 0.3774, 0.3038, 0.714], ["Y", 0.1503, 0.1925, 0.8469], ["O", 0.8987, 0.3511, 0.9736], ["O", 0.5398, 0.6725, 0.9667], ["O", 0.0923, 0.5315, 0.4623], ["Y", 0.2604, 0.7648, 0.9336], ["O", 0.599, 0.0767, 0.7261], ["La", 0.5116, 0.2809, 0.4903], ["Y", 0.7141, 0.5042, 0.8842], ["Y", 0.7362, 0.3224, 0.5735], ["O", 0.5403, 0.4093, 0.8971], ["O", 0.3221, 0.6053, 0.9102], ["O", 0.0701, 0.6112, 0.8644], ["O", 0.8829, 0.0071, 0.7194], ["O", 0.5599, 0.1519, 0.8784], ["O", 0.8163, 0.234, 0.6277], ["O", 0.1603, 0.0865, 0.5649], ["La", 0.4059, 0.6686, 0.8463], ["O", 0.716, 0.2867, 0.4819], ["O", 0.5647, 0.4919, 0.47], ["O", 0.0901, 0.0211, 0.7821], ["O", 0.1273, 0.6639, 0.9732], ["O", 0.8343, 0.0866, 0.9301], ["O", 0.3875, 0.9017, 0.4607], ["O", 0.3479, 0.2184, 0.614], ["La", 0.4159, 0.0125, 0.8848], ["O", 0.5772, 0.3279, 0.6195], ["Y", 0.5192, 0.1523, 0.6004], ["O", 0.4082, 0.8209, 0.8985], ["O", 0.4226, 0.9335, 0.7622], ["La", 0.9574, 0.8359, 0.6106], ["O", 0.9434, 0.8277, 0.961], ["O", 0.5536, 0.7703, 0.7007], ["O", 0.5731, 0.9209, 0.8486], ["O", 0.4154, 0.8522, 0.6346], ["Y", 0.4767, 0.5204, 0.5612], ["O", 0.9613, 0.782, 0.6774], ["O", 0.3496, 0.1479, 0.5024], ["O", 0.9653, 0.8222, 0.8233], ["O", 0.4242, 0.0054, 0.5758], ["O", 0.2721, 0.0384, 0.8385], ["Y", 0.0697, 0.6656, 0.8018], ["Y", 0.8917, 0.9635, 0.7837], ["Y", 0.6139, 0.2543, 0.9248], ["Y", 0.2936, 0.4359, 0.7658], ["O", 0.5327, 0.6961, 0.7962], ["O", 0.5718, 0.0654, 0.4693], ["La", 0.0698, 0.9418, 0.7069], ["Y", 0.4569, 0.9901, 0.514], ["O", 0.8671, 0.212, 0.5408], ["Y", 0.9971, 0.4882, 0.5872], ["O", 0.8955, 0.4691, 0.528], ["O", 0.2887, 0.252, 0.887], ["O", 0.3844, 0.3723, 0.5355], ["O", 0.2521, 0.7268, 0.6832], ["La", 0.1835, 0.4704, 0.8832], ["O", 0.0974, 0.5807, 0.6287], ["O", 0.6553, 0.4729, 0.5438], ["O", 0.6127, 0.9699, 0.9348], ["O", 0.1396, 0.7751, 0.4908], ["O", 0.6993, 0.2901, 0.7102], ["O", 0.754, 0.802, 0.6207], ["O", 0.1227, 0.848, 0.9022], ["La", 0.9295, 0.7148, 0.8978], ["O", 0.9234, 0.98, 0.5579], ["O", 0.0936, 0.0831, 0.4641], ["O", 0.3602, 0.8301, 0.9849], ["La", 0.752, 0.1195, 0.6831], ["Y", 0.9229, 0.2571, 0.916], ["O", 0.5097, 0.402, 0.7822], ["La", 0.0356, 0.9966, 0.9381], ["O", 0.6259, 0.9267, 0.54], ["La", 0.7529, 0.0561, 0.5151], ["O", 0.0528, 0.003, 0.6404], ["O", 0.615, 0.1857, 0.5478], ["La", 0.2272, 0.6611, 0.5815], ["O", 0.3657, 0.5166, 0.6152], ["La", 0.4692, 0.9533, 0.6929], ["La", 0.0882, 0.9514, 0.5214], ["O", 0.5563, 0.6769, 0.5918], ["La", 0.7186, 0.4365, 0.6668], ["O", 0.3641, 0.3835, 0.4498], ["La", 0.2906, 0.09, 0.7674], ["O", 0.3196, 0.485, 0.8311], ["Y", 0.5919, 0.7887, 0.919], ["O", 0.4828, 0.1562, 0.7931], ["O", 0.072, 0.1976, 0.9623], ["O", 0.0679, 0.3158, 0.5722], ["Y", 0.5384, 0.26, 0.7415], ["O", 0.8917, 0.9275, 0.463], ["O", 0.0403, 0.0651, 0.8754], ["Y", 0.262, 0.2359, 0.9488], ["O", 0.7983, 0.5738, 0.935], ["Y", 0.2511, 0.2462, 0.555], ["Y", 0.4128, 0.3668, 0.6513], ["La", 0.0899, 0.6324, 0.695], ["O", 0.0991, 0.7735, 0.7467], ["O", 0.8921, 0.3953, 0.448], ["La", 0.708, 0.7534, 0.8254], ["O", 0.5875, 0.6472, 0.8777], ["O", 0.7649, 0.3272, 0.8985], ["O", 0.2646, 0.0423, 0.9456], ["O", 0.2463, 0.4242, 0.9534], ["Y", 0.0032, 0.6406, 0.5048], ["La", 0.7624, 0.7821, 0.6986], ["O", 0.9462, 0.6813, 0.5663], ["O", 0.7655, 0.8322, 0.8882], ["La", 0.4328, 0.6635, 0.6589]]}, "definitions": "The barrier for holes is the channel's valence edge less the insulator's, and that for electrons is the insulator's conduction edge less the channel's. By our own rule, the glass's valence edge passes over one filled level for every 20 anions, which in oxides usually puts it 0.2 to 0.7 eV under the highest, and with nitrogen can put it further. Its conduction edge passes over up to as many empty levels that are spread over fewer than ten atoms.", "run_times": ["r²SCAN and HSE06 on the channel's crystal in our DFT code (8 atoms): 279 s on 16 vCPUs (AMD EPYC).", "melt, quench and vibrations of the glass with PET-MAD, 6 runs (95 atoms): 1,310 to 1,797 s each on 4 vCPUs (AMD EPYC).", "r²SCAN relaxation of the glass in our DFT code, 6 runs (95 atoms): 314 to 618 s each on 16 vCPUs (AMD EPYC, Intel Xeon).", "levels of the glass in our DFT code, once with HSE06 and twice with dielectric-dependent PBE0, 6 runs (95 atoms): 247 to 301 s each on 16 vCPUs (AMD EPYC).", "melt and quench of the insulator on the channel with PET-MAD, 10 runs (230 atoms): 493 to 1,729 s each on 16 vCPUs (AMD EPYC, Intel Xeon).", "r²SCAN relaxation of the stack in our DFT code, 10 runs (230 atoms): 365 to 614 s each on 16 vCPUs (AMD EPYC, Intel Xeon)."]}